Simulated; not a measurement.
{"material": "amorphous SiO₂/largely crystalline HfO₂ with an oxide layer of 75% Mg and 25% Sr", "family": "dipole layers between amorphous silica and largely crystalline hafnia", "design": {"dopant": "Sr", "codopant": "Mg", "share": 75}, "added_cations_1e14_per_cm2": {"Mg": 5.44, "Sr": 1.81}, "method": "Learned potentials made this structure. NEP89 quenched the two films, and PET-MAD relaxed them, and then, with every mass set to 25 u, melted the middle of the stack at 5000 K, held it at 3200 K for 4.5 ps, cooled it to 1400 K in 9 ps and then to 100 K, and relaxed it. r²SCAN at 500 eV (PAW, Γ point, dipole correction) then relaxed it for up to 12 steps, towards 0.12 eV/Å. Atoms tagged 0 stayed where the potentials put them, and those tagged 2 moved as one body. The undoped stacks' and crystalline oxides' values were calculated beforehand in the DFT code, with the same PAW files. A threshold shift is the vacuum step of a blank, which is the same stack with a layer of HfO₂, less this stack's.", "check_against_measurements": "This method missed its check: for six elements, differences between mean shifts were 0.32 V off, where 0.25 was allowed and predicting no change gives 0.44. That supports a large change's direction, and not its size. The other quantities are unchecked. Measured with Sr alone, in other stacks: the most negative of five caps of unknown dose (Kirsch et al., Applied Physics Letters, 2008), whose shifts were 0.25 to 0.6 V in size (Sivasubramani et al., VLSI Symposium 2007).", "limits": "There is no silicon channel, gate metal or fixed charge, and the layer was put at the interface by hand. The potentials have no explicit long-range electrostatics. PET-MAD's energies favour large dipoles more than r²SCAN's do, so it probably exaggerates differences between layers. The slab's free faces can set its gap. The melt's height is fixed by an assumed volume for each oxide, which the added thickness mostly repeats.", "note": "This is one small glass. Its step scatters from glass to glass by 0.6 to 1.2 V, depending on the layer, so only the mean of many is a prediction. A state's shares are as the DFT code divides it among the atoms, and another division would give other shares.", "zero_of_the_shifts": "The blank only adds HfO₂ to HfO₂, which should shift nothing, yet its vacuum step lies 0.26 ± 0.05 V from that of the stack with no layer, for an unknown cause. So the zero of these shifts is unsure by about that much, and those from the blank were mostly more negative than the measured ones.", "threshold_shift_of_all_cells_V": {"mean": -0.595, "standard_error": 0.08, "cells": 128, "mean_from_the_stack_with_no_layer": -0.33}, "r2SCAN": {"vacuum_step_hafnia_less_silica_eV": -1.022, "slab_gap_eV": 3.88, "highest_filled_state_shares": {"Si": 0.01, "O": 0.94, "Hf": 0.04, "Mg": 0.01, "Sr": 0.01}, "lowest_empty_state_shares": {"Si": 0.0, "O": 0.4, "Hf": 0.6, "Mg": 0.0, "Sr": 0.0}, "threshold_shift_V": -0.831, "largest_force_left_eV_per_angstrom": 0.064, "dopants": {"Mg": {"effective_coordination_number": 4.48, "oxygen_bond_angstrom": 2.041, "share_of_its_oxygens_on_Si": 0.45, "share_of_its_oxygens_on_Hf": 0.65}, "Sr": {"effective_coordination_number": 4.92, "oxygen_bond_angstrom": 2.531, "share_of_its_oxygens_on_Si": 0.4, "share_of_its_oxygens_on_Hf": 0.6}}, "Si_O_Si_bridges": 43, "oxygens_on_one_Si": 9, "O_O_bonds": 0}, "structure_from_the_learned_potentials": {"cell_angstrom": [10.5, 10.5, 28.0], "elements": "Si Si Si O O O O O Si O O O O O O O O O Si O Si O O O Si O O O O O Si O Si O O Si Si O Si Si Si O O O Si O O O Si O O Si O Si Si O O O O O O O O Si O O O Si Si O Si Si Hf O O Hf Hf O Hf O O O O O O Hf O Hf O Hf Hf O O Hf Hf O O O O Hf O O Hf O O O O Hf Hf Hf O Hf O O O O O Hf O O O O O Hf O Hf Hf O Hf O O O Hf O Hf O O O O O Hf O O O Mg O Mg Mg O O Mg Sr O O Mg O O Mg Sr O", "tags": "1010001100100101101101001010101101011000111101100110110100011001010110001221222122211212222212121222111211211122111121211121212211112222212111211111111111111111", "positions_angstrom": [[5.227, 9.4, 10.539], [5.356, 6.507, 5.768], [5.509, 1.622, 9.117], [4.18, 5.397, 5.607], [1.628, 4.806, 5.536], [1.114, 8.47, 7.702], [5.096, 2.558, 10.364], [4.766, 3.994, 12.499], [8.049, 5.33, 5.98], [6.78, 2.412, 8.433], [1.291, 2.422, 12.553], [6.089, 2.103, 5.916], [2.906, 4.525, 7.831], [2.414, 1.061, 14.627], [0.042, 10.028, 5.904], [9.322, 3.653, 12.023], [5.09, 6.481, 12.585], [6.75, 5.894, 5.175], [3.02, 5.564, 9.064], [6.533, 1.98, 12.603], [1.043, 8.726, 6.11], [5.579, 8.062, 9.643], [2.514, 9.02, 5.551], [9.442, 9.755, 8.236], [0.943, 1.426, 9.342], [4.476, 9.098, 7.454], [3.598, 9.425, 10.469], [7.927, 3.803, 6.488], [3.939, 1.549, 12.55], [8.487, 1.21, 6.685], [9.142, 5.201, 11.381], [1.966, 10.443, 12.198], [0.017, 8.71, 8.86], [0.056, 5.878, 11.978], [3.513, 2.834, 5.894], [2.405, 1.264, 13.05], [10.287, 2.292, 11.958], [0.571, 7.324, 5.45], [4.574, 1.642, 6.268], [4.758, 7.742, 8.288], [5.132, 2.483, 11.983], [2.402, 1.628, 9.709], [5.863, 0.182, 9.781], [7.985, 5.993, 12.118], [0.358, 5.767, 5.889], [10.273, 1.812, 10.396], [0.861, 9.652, 9.946], [5.62, 6.753, 7.351], [9.351, 6.058, 8.414], [1.635, 5.664, 9.911], [9.07, 5.093, 9.727], [4.083, 9.208, 5.874], [4.173, 5.297, 10.198], [1.521, 6.258, 11.421], [9.804, 0.37, 7.108], [9.722, 7.407, 9.282], [4.896, 7.964, 5.149], [0.142, 5.61, 7.509], [4.504, 1.344, 7.872], [9.412, 1.308, 12.92], [2.654, 5.543, 12.344], [0.369, 1.413, 7.812], [4.37, 0.25, 5.45], [4.231, 5.39, 11.832], [9.456, 5.36, 5.153], [1.766, 7.844, 11.487], [3.315, 7.041, 8.455], [2.101, 9.369, 11.051], [9.534, 10.455, 13.958], [8.207, 6.273, 7.3], [3.06, 4.377, 6.208], [7.349, 2.369, 6.897], [6.309, 7.342, 17.328], [9.768, 5.151, 22.795], [6.272, 7.958, 22.85], [8.139, 0.067, 18.716], [1.022, 9.109, 22.419], [9.77, 10.401, 22.796], [8.019, 3.858, 22.424], [5.89, 9.237, 11.995], [1.02, 7.639, 21.029], [1.019, 5.114, 20.837], [2.769, 5.151, 22.79], [2.769, 3.73, 18.848], [1.071, 0.972, 17.058], [2.77, 1.275, 21.32], [9.432, 3.466, 15.127], [8.022, 9.108, 22.424], [6.267, 2.708, 22.851], [6.269, 1.272, 21.326], [1.02, 3.859, 22.418], [8.018, 2.387, 21.037], [6.578, 3.241, 15.15], [2.771, 6.525, 21.32], [7.982, 4.825, 18.758], [4.529, 10.364, 20.838], [6.326, 3.735, 18.382], [2.771, 7.961, 22.846], [4.526, 5.115, 20.839], [4.521, 3.858, 22.421], [4.339, 3.432, 16.79], [2.772, 6.247, 19.112], [0.929, 10.234, 18.71], [8.021, 7.638, 21.034], [6.204, 6.256, 19.195], [7.993, 6.123, 17.261], [8.019, 5.112, 20.84], [2.709, 7.682, 17.463], [9.727, 7.633, 17.546], [2.713, 2.315, 17.366], [4.523, 7.639, 21.032], [9.768, 1.272, 21.323], [7.959, 1.628, 17.363], [9.806, 6.218, 19.192], [4.289, 0.856, 17.064], [6.19, 0.324, 15.306], [8.02, 10.362, 20.841], [6.088, 2.042, 16.57], [6.27, 5.149, 22.798], [9.844, 1.121, 19.196], [9.622, 3.779, 18.264], [2.672, 9.076, 18.943], [1.019, 10.364, 20.836], [9.878, 2.329, 16.644], [9.773, 7.96, 22.847], [4.353, 10.313, 18.796], [4.524, 9.109, 22.421], [1.018, 2.388, 21.029], [0.99, 4.877, 18.56], [6.215, 0.694, 19.167], [6.188, 7.84, 15.395], [9.7, 9.143, 18.946], [6.272, 6.522, 21.324], [4.521, 2.389, 21.031], [9.77, 6.524, 21.322], [6.271, 10.399, 22.799], [2.772, 10.401, 22.789], [4.869, 8.714, 17.747], [2.768, 2.711, 22.844], [4.513, 6.169, 17.075], [4.527, 4.813, 18.595], [2.722, 1.118, 19.154], [9.771, 2.71, 22.848], [9.282, 7.743, 15.664], [6.731, 7.467, 12.489], [9.309, 0.645, 15.43], [6.491, 0.141, 13.298], [8.02, 2.788, 13.852], [8.151, 9.642, 13.603], [0.972, 6.316, 17.116], [4.794, 9.509, 15.773], [5.053, 5.09, 14.886], [0.924, 8.822, 17.178], [3.074, 8.626, 15.746], [7.803, 9.128, 15.484], [0.328, 9.578, 13.969], [7.656, 8.933, 17.54], [1.544, 9.923, 15.428], [10.268, 5.748, 14.79], [1.184, 3.559, 16.866]]}, "structure_after_r2SCAN": {"cell_angstrom": [10.5, 10.5, 28.0], "elements": "Si Si Si O O O O O Si O O O O O O O O O Si O Si O O O Si O O O O O Si O Si O O Si Si O Si Si Si O O O Si O O O Si O O Si O Si Si O O O O O O O O Si O O O Si Si O Si Si Hf O O Hf Hf O Hf O O O O O O Hf O Hf O Hf Hf O O Hf Hf O O O O Hf O O Hf O O O O Hf Hf Hf O Hf O O O O O Hf O O O O O Hf O Hf Hf O Hf O O O Hf O Hf O O O O O Hf O O O Mg O Mg Mg O O Mg Sr O O Mg O O Mg Sr O", "tags": "1010001100100101101101001010101101011000111101100110110100011001010110001221222122211212222212121222111211211122111121211121212211112222212111211111111111111111", "positions_angstrom": [[5.097, 9.383, 10.491], [5.356, 6.507, 5.768], [5.506, 1.601, 9.1], [4.18, 5.397, 5.607], [1.628, 4.806, 5.536], [1.114, 8.47, 7.702], [4.905, 2.546, 10.242], [4.868, 4.06, 12.303], [8.049, 5.33, 5.98], [6.78, 2.412, 8.433], [0.979, 2.285, 12.513], [6.089, 2.103, 5.916], [2.906, 4.525, 7.831], [2.15, 1.092, 14.595], [0.042, 10.028, 5.904], [9.132, 3.604, 11.935], [5.068, 6.534, 12.473], [6.75, 5.894, 5.175], [3.0, 5.574, 9.033], [6.315, 1.867, 12.375], [1.043, 8.726, 6.11], [5.569, 8.07, 9.63], [2.514, 9.02, 5.551], [9.442, 9.755, 8.236], [0.859, 1.415, 9.36], [4.476, 9.098, 7.454], [3.479, 9.399, 10.275], [7.927, 3.803, 6.488], [3.674, 1.832, 12.573], [8.487, 1.21, 6.685], [9.063, 5.188, 11.361], [2.102, 10.354, 12.242], [0.017, 8.71, 8.86], [0.043, 5.753, 11.92], [3.513, 2.834, 5.894], [2.208, 1.285, 13.006], [10.003, 2.198, 11.863], [0.571, 7.324, 5.45], [4.574, 1.642, 6.268], [4.758, 7.742, 8.288], [4.943, 2.508, 11.848], [2.285, 1.624, 9.826], [5.824, 0.171, 9.799], [8.007, 5.984, 12.246], [0.358, 5.767, 5.889], [10.087, 1.76, 10.298], [0.799, 9.652, 9.981], [5.62, 6.753, 7.351], [9.351, 6.058, 8.414], [1.616, 5.652, 9.871], [8.991, 5.109, 9.713], [4.083, 9.208, 5.874], [4.201, 5.306, 10.089], [1.505, 6.204, 11.394], [9.804, 0.37, 7.108], [9.735, 7.4, 9.278], [4.896, 7.964, 5.149], [0.142, 5.61, 7.509], [4.504, 1.344, 7.872], [9.042, 1.181, 12.7], [2.684, 5.485, 12.253], [0.369, 1.413, 7.812], [4.37, 0.25, 5.45], [4.263, 5.447, 11.696], [9.456, 5.36, 5.153], [1.726, 7.798, 11.468], [3.315, 7.041, 8.455], [2.065, 9.326, 11.036], [9.187, 10.264, 13.632], [8.207, 6.273, 7.3], [3.06, 4.377, 6.208], [7.349, 2.369, 6.897], [5.912, 7.132, 16.899], [9.31, 4.902, 22.353], [5.813, 7.708, 22.409], [7.698, -0.161, 18.328], [0.563, 8.86, 21.978], [9.312, 10.152, 22.354], [7.56, 3.609, 21.982], [5.519, 9.213, 12.01], [0.562, 7.39, 20.587], [0.56, 4.865, 20.395], [2.31, 4.902, 22.349], [2.325, 3.488, 18.406], [0.621, 0.708, 16.651], [2.312, 1.026, 20.879], [9.019, 3.199, 14.865], [7.564, 8.859, 21.982], [5.808, 2.459, 22.41], [5.811, 1.023, 20.884], [0.561, 3.61, 21.977], [7.559, 2.138, 20.596], [6.188, 3.067, 14.88], [2.312, 6.276, 20.879], [7.533, 4.611, 18.317], [4.07, 10.115, 20.396], [5.874, 3.497, 17.973], [2.312, 7.712, 22.404], [4.067, 4.866, 20.397], [4.062, 3.609, 21.979], [3.894, 3.258, 16.393], [2.327, 6.006, 18.675], [0.517, 9.985, 18.293], [7.562, 7.389, 20.593], [5.792, 6.035, 18.742], [7.558, 5.856, 16.76], [7.561, 4.862, 20.399], [2.306, 7.45, 17.029], [9.33, 7.42, 17.143], [2.278, 2.056, 16.852], [4.064, 7.39, 20.591], [9.309, 1.023, 20.882], [7.529, 1.424, 17.016], [9.328, 5.989, 18.753], [3.899, 0.657, 16.663], [5.881, 0.125, 15.031], [7.561, 10.113, 20.399], [5.657, 1.888, 16.294], [5.811, 4.9, 22.356], [9.417, 0.889, 18.749], [9.178, 3.544, 17.916], [2.263, 8.823, 18.514], [0.56, 10.115, 20.395], [9.449, 2.062, 16.366], [9.315, 7.711, 22.405], [3.918, 10.087, 18.359], [4.065, 8.86, 21.98], [0.559, 2.138, 20.588], [0.556, 4.625, 18.141], [5.766, 0.481, 18.738], [5.896, 7.703, 14.959], [9.284, 8.916, 18.529], [5.813, 6.273, 20.883], [4.062, 2.14, 20.59], [9.311, 6.274, 20.881], [5.812, 10.15, 22.358], [2.313, 10.152, 22.348], [4.479, 8.508, 17.308], [2.31, 2.462, 22.403], [4.066, 5.999, 16.674], [4.042, 4.587, 18.173], [2.27, 0.871, 18.701], [9.312, 2.461, 22.406], [8.849, 7.63, 15.288], [6.658, 7.582, 12.801], [8.872, 0.304, 15.15], [6.246, 0.091, 13.098], [7.645, 2.69, 13.601], [7.839, 9.396, 13.259], [0.539, 6.074, 16.695], [4.443, 9.287, 15.333], [4.7, 4.91, 14.608], [0.524, 8.581, 16.761], [2.692, 8.456, 15.341], [7.459, 9.13, 15.245], [0.066, 9.543, 13.533], [7.214, 8.693, 17.217], [1.178, 9.758, 15.095], [9.656, 5.523, 14.466], [0.714, 3.306, 16.494]]}, "run_times": ["melt and quench of 2 cells with the learned potential PET-MAD, 64 runs (160 atoms): 2,382 to 5,599 s each on 4 vCPUs (AMD EPYC, Intel Xeon).", "r²SCAN relaxation, 128 runs (160 atoms): 110 to 929 s each on 16 vCPUs (AMD EPYC, Intel Xeon).", "HSE06 single point, 4 runs (160 atoms): 426 to 671 s each on 16 vCPUs (AMD EPYC)."]}